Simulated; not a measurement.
{"formula": "YPtSn4", "space_group": "Cmcm", "property": "plasma frequency and Fermi velocity", "method": {"name": "r²SCAN", "program": "The DFT code and BoltzTraP2 26.3.1", "known_error": "In our tests on 28 metals, its plasma frequencies missed the measured ones by 13% in the median and were mostly too high, most of all in the magnets Fe and FeSn, at 1.7 and 2.6 times the measured."}, "notes": ["BoltzTraP2 interpolated the bands from 2099 irreducible k-points. The sums over the Fermi surface are at 300 K, without spin–orbit coupling. The plasma frequency is Drude's, unscreened. All electrons are taken to have one mean free path λ, which isn't calculated. Correlations that make electrons heavier are left out.", "The remaining notes are on the crystal's structure and ground state.", "r²SCAN puts grey tin, the reference for Sn, about 0.1 eV per atom too far below white tin, the metal (against the real difference in Mehl et al., arXiv:2010.07168). So a metal's formation energy can be about 0.1 eV too high for each Sn atom, as our fit to measured intermetallics also finds, with a wide scatter. That changes its energy above the hull only where elemental Sn is a competing phase."], "structure": {"cell": {"a": 4.341, "b": 21.301, "c": 6.409}, "sites": [["Y", "4c", 0, 0.4096, 0.25], ["Pt", "4c", 0, 0.6948, 0.25], ["Sn", "4a", 0, 0, 0], ["Sn", "4c", 0, 0.5698, 0.25], ["Sn", "8f", 0, 0.1925, 0.5127]], "relaxed_in": "r²SCAN", "starting_structure": "a calculated one from the Alexandria database"}, "values": {"plasma_frequency_eV": 4.51, "rms_fermi_velocity_1e5_m_per_s": 6.65, "resistivity_times_mean_free_path_1e-16_ohm_m2": 17.0, "lowest_plasma_frequency_eV": 2.11, "highest_plasma_frequency_eV": 5.51, "resistivity_times_mean_free_path_along_best_axis_1e-16_ohm_m2": 11.8, "resistivity_times_mean_free_path_along_worst_axis_1e-16_ohm_m2": 66.3}, "ground_state": {"method": "r²SCAN", "program": "dft", "energy_above_hull_meV_per_atom": 130, "magnetic_order": "none"}, "notes_on_the_results": {"notes": ["The plasma frequency is 5.51 eV along c, 5.12 along a and 2.11 along b, with a root mean square of 4.51. On their own k-mesh, these sums have 0.43 states per eV and atom at the Fermi level.", "The resistivity times λ is 11.8 × 10⁻¹⁶ Ω m² along c, 13.2 along a and 66.3 along b, with a harmonic mean of 17.0."]}, "run_times": {"this_property": ["r²SCAN single point with band energies, 10 runs (12 atoms, 162 k-points): from 16 s (bands at 62 k-points) to 98 s (bands at 1,049 k-points) on 16 vCPUs (Intel Xeon), summing to 7.9 min.", "BoltzTraP2, band interpolation and Boltzmann transport, 5 runs (12 atoms, 7 bands): from 5 s (62 irreducible k-points) to 26 s (2,099 irreducible k-points) on 4 vCPUs (Intel Xeon), summing to 50 s.", "Together these used 2.2 vCPU-hours."]}}